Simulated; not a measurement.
{"formula": "K3Ge(OH)S3·H2O", "space_group": "P-1", "property": "point defect", "of": {"defect": "S on O's site", "site": ["O", "2i", 0.3997, 0.0032, 0.2915]}, "method": {"name": "HSE06 supercell at one k-point, with the atoms held where r²SCAN left them after a search in PBEsol, and corrected for its size", "program": "VASP 6.6.1, with our DFT code for the band gap and the permittivities, and pydefect 0.10.1 for the correction", "known_error": "This sort of defect wasn't checked systematically, but donors' levels deeper than 0.1 eV were 0.3 eV from measured ones on average, and anion vacancies' 0.5 eV; it binds localised holes less deeply than our study in r²SCAN, by up to 2 eV in the widest gaps."}, "notes": ["An electron that might trap itself beside it wasn't sought.", "The remaining notes are on the crystal's structure and ground state.", "The gap in r²SCAN is typically 20 to 30% too narrow, by our tests."], "caution": "Some of these results are doubtful; see the notes after them.", "structure": {"cell": {"a": 6.683, "b": 7.471, "c": 10.013, "alpha": 87.54, "beta": 82.14, "gamma": 69.63}, "sites": [["K", "2i", 0.1111, 0.3785, 0.2272], ["K", "2i", 0.2524, 0.7367, 0.4432], ["K", "2i", 0.2597, 0.8573, 0.0594], ["Ge", "2i", 0.3062, 0.1111, 0.7253], ["O", "2i", 0.3997, 0.0032, 0.2915], ["O", "2i", 0.4577, 0.5071, 0.2101], ["H", "2i", 0.3556, 0.0796, 0.3751], ["H", "2i", 0.4365, 0.4328, 0.8279], ["H", "2i", 0.4462, 0.6199, 0.7652], ["S", "2i", 0.1645, 0.8863, 0.7432], ["S", "2i", 0.2293, 0.2967, 0.5506], ["S", "2i", 0.2292, 0.271, 0.9148]], "relaxed_in": "r²SCAN", "starting_structure": "a calculated one from the Materials Project"}, "values": {"stable_charges": null, "transition_levels": null}, "ground_state": {"method": "r²SCAN", "program": "our DFT code", "energy_above_hull_meV_per_atom": 0, "magnetic_order": "none"}, "notes_on_the_results": {"notes": ["Charges from +2 to −2 were calculated, in a supercell of 72 atoms whose images lie 11.6 Å apart. There, at one mean-value k-point, away from Γ, VASP relaxed 19 defect structures with PBEsol, and then, with r²SCAN, the best at each charge that the defect held. A relaxation stops, often at its first step in the second functional, once it is predicted to gain under 4 meV more in the first or 8 meV in the second, and that gain is counted. One that runs out of steps may have up to 50 meV left. The size correction (after Kumagai and Oba) uses a static permittivity of 6.3 to 11.6 by axis. Of two sites it is on the one that is lowest at a charge of 0, by 0.34 eV in PBEsol. Its other charges were started only there, and on another site its levels may differ.", "VASP then ran HSE06 on four of the defect's structures and on the perfect cell, with the atoms held. Those are the states that were stable in r²SCAN or might become so, and the hybrid hasn't tested any other charge. The valence-band top is the perfect cell's highest level, moved by r²SCAN's step from its k-point to the true top, and the gap of 4.3 eV is HSE06's by our DFT code.", "Its levels in HSE06 aren't settled, since the study in r²SCAN, with self-interaction taken out, traps a hole on it, and the hybrid binds it less than that study does, and by under 0.6 eV if at all, on a structure from that study.", "Counting from the valence-band top, the study from r²SCAN's energies, in the same gap, has (+1/0) at 0.86 eV; (0/−2) at 3.52 eV. That study's energy at a charge of +1 isn't plain r²SCAN's, whose self-interaction tends to spread a carrier. The trapped hole's energy is taken from its orbital, as calculated in the same structure without that carrier. Not all of that study's levels are settled.", "These further numbers aren't settled. By HSE06's own states, at +1, 0, −1 and −2, (+1/0) lies 0.28 eV above the valence-band top, and (0/−2) lies 0.68 eV below the conduction-band bottom."]}, "run_times": {"this_property": ["Our DFT code, r²SCAN single point (24 atoms, 24 k-points): 13 s on 4 vCPUs (Intel Xeon).", "Our DFT code, HSE06 single point (24 atoms, 12 k-points): 52 s on 16 vCPUs (AMD EPYC).", "Our DFT code, r²SCAN single point with band energies (24 atoms, 48 k-points, bands at 4 k-points): 10 s on 16 vCPUs (Intel Xeon).", "Our DFT code, r²SCAN DFPT Γ-point phonons, permittivity and Born charges with their ground state (24 atoms, 24 k-points, further k-points of its own for the field's response): 80 s on 16 vCPUs (Intel Xeon).", "pydefect, finite-size charge corrections, 27 runs: 2 to 5 s each on 4 vCPUs, summing to 77 s.", "Its runs, timed or not, include those on the perfect crystal, and the semilocal search for the defect's structures."]}}